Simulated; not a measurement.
{"material": "amorphous As₂₂Se₄₀.₆Te₃₇.₄", "family": "chalcogenide glasses", "design": {"Ge": 0, "As": 22, "Sb": 0, "Si": 0, "Ga": 0, "chalcogens": {"Se": 52, "Te": 48}}, "nominal_atomic_percent": {"As": 22, "Se": 40.56, "Te": 37.44}, "method": "A learned potential (a NEP fitted to r²SCAN-D3) cooled 16 melts of about 400 atoms from 1400 K at 0.5 K/ps in LAMMPS. The melts were cooled under 0.1 GPa, which was then released. The densities and neighbours are the potential's, at 300 K, over the 16 that stayed amorphous. The mean coordination counts an atom's neighbours, which lie within 1.18 times the sum of the covalent radii. The neighbours are counted in the same way. The rest are means over small cells, which the potential quenched faster. r²SCAN-D3 in the DFT code relaxed the atoms without spin, in a cell whose volume the potential had set, and HSE06 was run on the result. A gap lies between a cell's highest filled and lowest empty levels at Γ. The gap without tail states leaves about four orbitals per hundred atoms out of each band. The formation energy is from the elements' crystals, with no correction. The quench is many orders of magnitude faster than any real melt's, and the glass has no hydrogen or pores, so a deposited film may be denser or lighter. This composition may crystallise or unmix when it is really melted. In tests r²SCAN-D3 lowered the potential's resting cells by 20 to 75 meV/atom, so the potential's structures are approximate.", "check_against_measurements": {"summary": "This method's density was compared with 44 bulk chalcogenide glasses. It was 5% low on average and 12% low at worst, and a change between any two was off by 4.4% (root mean square). Between like glasses of one series it did no better than keeping the volume of an atom constant. The error follows the composition, for a reason that is unchecked. Ge–As–Se glasses with at most 25% Ge and at least 60% Se were 6 to 10% too light and GeS₂ 12%, while selenides with 33 to 40% Ge were within 2%, glasses with Ga within about 3%, and tellurides 0 to 5% too light. The number density is the same quantity over the known mean mass, so it has the same errors. No deposited film was compared, and nor was any gap, formation energy or coordination number.", "properties": {"density": {"bar": "met", "least_change_taken_as_resolved": "13%"}, "number density": {"bar": "met", "least_change_taken_as_resolved": "13%"}}}, "density_g_per_cm3": {"mean": 4.9, "standard_error": 0.006}, "atoms_per_nm3": {"mean": 30.644, "standard_error": 0.036}, "mean_coordination": {"mean": 2.292, "standard_error": 0.005}, "formation_energy_ev_per_atom": {"mean": 0.047, "standard_error": 0.004}, "r2scan_gap_ev": {"mean": 0.706, "standard_error": 0.123}, "r2scan_gap_without_tail_states_ev": {"mean": 1.228, "standard_error": 0.03}, "hse06_gap_ev": {"mean": 1.04, "standard_error": 0.175}, "hse06_gap_without_tail_states_ev": {"mean": 1.658, "standard_error": 0.035}, "each_glass_density_g_per_cm3": [4.885, 4.901, 4.899, 4.914, 4.915, 4.898, 4.844, 4.914, 4.903, 4.897, 4.885, 4.874, 4.94, 4.891, 4.907, 4.928], "neighbours": {"As": {"As": {"number": 0.067, "distance_angstrom": 2.53}, "Se": {"number": 2.513, "distance_angstrom": 2.436}, "Te": {"number": 0.435, "distance_angstrom": 2.698}}, "Se": {"As": {"number": 1.363, "distance_angstrom": 2.436}, "Se": {"number": 0.072, "distance_angstrom": 2.376}, "Te": {"number": 0.579, "distance_angstrom": 2.603}}, "Te": {"As": {"number": 0.256, "distance_angstrom": 2.698}, "Se": {"number": 0.627, "distance_angstrom": 2.603}, "Te": {"number": 1.284, "distance_angstrom": 2.843}}}, "small_cells": {"asked": 6, "relaxed": 6, "with_hse06": 6, "whose_relaxation_ended_early": 0, "with_crystalline_order": 0}, "run_times": ["a learned potential's quench at 0.5 K/ps in LAMMPS, 4 melts to a run, 4 runs (399 to 401 atoms): 5,835 to 5,928 s each on 4 vCPUs (AMD EPYC).", "a learned potential's quench of 6 small cells in LAMMPS (81 atoms): 198 s on 4 vCPUs (AMD EPYC).", "r²SCAN-D3 relaxation, 6 runs (81 to 82 atoms): 223 to 468 s each on 16 vCPUs (AMD EPYC).", "r²SCAN-D3 single point, 6 runs (81 to 82 atoms): 11 to 18 s each on 16 vCPUs (AMD EPYC, Intel Xeon).", "HSE06 single point, 6 runs (81 to 82 atoms): 31 to 87 s each on 16 vCPUs (AMD EPYC, Intel Xeon)."]}